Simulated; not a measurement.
{"formula": "SnNb2O6", "space_group": "R3m", "property": "piezoelectric response", "method": {"name": "r²SCAN, from the Berry phases and stresses of strained cells, the Born charges and the vibrations at Γ, at 0 K", "program": "dft", "known_error": "In our tests of r²SCAN on three crystals like wurtzite, d₃₃ was 2 to 20% from the measured one, and a soft crystal's coefficients, or those whose electrons' and atoms' parts largely cancel, can be much further off."}, "notes": ["The coefficients are the independent ones of one domain, in Voigt's notation, with x along a and y in the plane of a and b. e is for a held strain, and d for a free crystal. Both change sign in the inverted crystal.", "The values leave out spin–orbit coupling.", "The remaining notes are on the crystal's structure and ground state.", "The gap in r²SCAN is typically 20 to 30% too narrow, by our tests."], "caution": "Some of these results are doubtful; see the notes after them.", "structure": {"cell": {"a": 10.583, "c": 11.589}, "sites": [["Sn", "3a", 0, 0, 0], ["Sn", "3a", 0, 0, 0.2716], ["Sn", "3a", 0, 0, 0.6116], ["Nb", "18c", 0.0169, 0.3383, 0.1366], ["O", "9b", 0.0892, 0.9108, 0.1287], ["O", "9b", 0.1554, 0.8446, 0.789], ["O", "9b", 0.1799, 0.8201, 0.5136], ["O", "9b", 0.2339, 0.7661, 0.1764], ["O", "18c", 0.0499, 0.381, 0.9837]], "relaxed_in": "r²SCAN", "starting_structure": "a guess, made by putting other elements into another crystal's structure, and relaxing or resizing it with learned potentials"}, "values": {"largest_longitudinal_e_C_per_m2": 3.73, "largest_longitudinal_d_pC_per_N": 42.4, "largest_shear_d_pC_per_N": null, "size_of_hydrostatic_d_pC_per_N": 28.0, "largest_longitudinal_g_mV_m_per_N": 99.4, "largest_thickness_coupling_k2_percent": 37.2, "largest_shear_thickness_coupling_k2_percent": null, "largest_clamped_film_e31f_C_per_m2": null, "largest_harvesting_figure_GPa": null, "e_C_per_m2": {"e15": -2.79, "e22": -0.3, "e31": 0.27, "e33": -3.73}, "d_pC_per_N": null, "elastic_constants_GPa": {"C11": 173, "C12": 75.0, "C13": -1.4, "C33": 125, "C44": 31.7, "C14": -0.3}}, "ground_state": {"method": "r²SCAN", "program": "dft", "energy_above_hull_meV_per_atom": 30, "magnetic_order": "none"}, "notes_on_the_results": {"notes": ["Strain coefficients, for a free crystal, as calculated but too unsure to count: d₁₅ = −88.0, d₂₂ = −2.8, d₃₁ = 0.9 and d₃₃ = −29.9 pC/N.", "The longitudinal e is largest in size along c, at −3.73 C/m². Of that, +0.19 comes from the electrons with the atoms held, and −3.92 from the atoms' shifts, to which the vibration at 648 cm⁻¹ (94% O, by kinetic energy) gives −2.05.", "A plate's most nearly longitudinal thickness vibration has a coupling k² of up to 37.2%, with the plate's normal along c. Along it, the static permittivity with the cell held is 21.3, and the stiffness against stretching is 125 GPa. A shear thickness vibration's k² is too unsure to count as a result, since a small error in the forces would change it by more than a quarter.", "A clamped film's transverse coefficient e₃₁,f is too unsure to count as a result, since a small error in the forces would change it by more than a quarter.", "The strain coefficients d are too unsure to count one by one, since together they would change by more than a quarter with C₁₁, C₂₂, … C₆₆ each 1 GPa stiffer and the vibrations stiffer by their likely error. Most of that change comes from the vibrations, the lowest of which is at 33 cm⁻¹. So stiffened, the largest shear coefficient would be 64.6 pC/N. The largest longitudinal d is less sensitive, and is 42.4 pC/N in size, with the field along (x, y, z) = (0.00, 0.72, 0.69). A plate's largest voltage coefficient g is less sensitive, and is 99.4 mV m/N in size, with the field along c. The hydrostatic coefficient, which is the polarisation that an equal pressure on all sides gives, is less sensitive, and is 28.0 pC/N in size. For a field along the polar axis, in whichever sense gives the larger result, the least of the three principal strain coefficients is −0.9 pC/N.", "Those oversensitive figures came out as follows: the shear k² 23.1%, e₃₁,f 2.07 C/m², e₃₁,f²/ε 5.7 GPa and the largest shear coefficient 88.2 pC/N.", "The remaining notes are on the crystal's structure and ground state.", "The crystal lies 30 meV per atom above another structure of this formula, a measured one (COD 9004194) in space group C2/c."]}, "run_times": {"this_property": ["r²SCAN DFPT Γ-point phonons, permittivity and Born charges with their ground state (27 atoms, 54 k-points, further k-points of its own for the field's response): 1.7 min on 16 vCPUs (AMD EPYC).", "r²SCAN single point with Berry-phase polarisation (27 atoms, 4×4×4 k-mesh): 35 s on 4 vCPUs (Intel Xeon).", "r²SCAN single point with Berry-phase polarisation, 4 runs (27 atoms, 4×4×4 k-mesh): 13 to 16 s each on 16 vCPUs (AMD EPYC), summing to 57 s.", "Together these used 44 vCPU-minutes."]}}